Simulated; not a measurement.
{"formula": "Cs2TlPdF6", "space_group": "Fm-3m", "property": "magnetic ground state among collinear orders", "method": {"name": "r²SCAN", "program": "dft", "known_error": "On oxides and halides that come out as metals without a U in our tests, it told rightly whether a magnet has a net moment or is an antiferromagnet in 25 of 44, and gave moments to 32 of 38 that have no magnetic order. Its competing phases and elements may have used any of our builds. Put on one zero, their energies agreed within 0.13 meV per atom in nine of ten, but about one magnetic run in fifty ended in another state."}, "notes": ["The moments are spins alone, and a site's is that within a sphere whose radius is about 0.4 of its atom's shortest bond.", "The values with spin–orbit coupling rest on a further run, with no atom moved and the spins started along c. All the others leave it out.", "The polarisation is averaged over about 0.1 eV.", "Without a U, r²SCAN can turn an insulating oxide or halide with moments into a metal.", "r²SCAN can give a metal moments that are too large, or that the real one lacks, and can choose the wrong order."], "caution": "Some of these results are doubtful; see the notes after them.", "structure": {"cell": {"a": 9.236}, "sites": [["Cs", "8c", 0.25, 0.25, 0.25], ["Tl", "4a", 0, 0, 0], ["Pd", "4b", 0.5, 0.5, 0.5], ["F", "24e", 0.2778, 0, 0]], "relaxed_in": "r²SCAN", "starting_structure": "a calculated one from the Materials Project"}, "values": {"magnetic_order": "ferromagnetic", "kind_of_order_is_decided_in_this_method": true, "net_moment_μB_per_formula_unit": 1.0, "magnetisation_T": 0.059, "site_moments_μB": {"Pd": 0.68, "F": [0.06, -0.01]}, "spin_polarisation_at_fermi_level_percent": 100, "whole_band_gap_of_the_insulating_spin_eV": 2.07, "with_spin_orbit": {"sizes_of_spin_moments_μB": {"Pd": 0.69}, "net_spin_moment_μB_per_formula_unit": 1.0}, "without_it_on_the_same_k_points": {"sizes_of_spin_moments_μB": {"Pd": 0.69}, "net_spin_moment_μB_per_formula_unit": 1.0}, "list_of_orders": [{"order": "parallel spins (0.8 μB on Pd)", "energy_meV_per_magnetic_atom": 0}, {"order": "spins opposed in 2/3 of the Pd–Pd pairs at 6.49 Å", "energy_meV_per_magnetic_atom": 30}, {"order": "spins opposed in 1/4 of the Pd–Pd pairs at 6.49 Å", "energy_meV_per_magnetic_atom": 43}, {"order": "spins opposed in half of the Pd–Pd pairs at 6.49 Å", "energy_meV_per_magnetic_atom": 63}]}, "ground_state": {"method": "r²SCAN", "program": "dft", "energy_above_hull_meV_per_atom": 29}, "notes_on_the_results": {"notes": ["By their coarse meshes of k-points, the list's energies can be several meV off.", "This is the lowest state found from nine collinear starts. The list's distances and energies, per Pd, are from rougher runs with fewer k-points, on the structure to which parallel spins first relaxed. With the two compared states relaxed and with the full k-points, the best other state lies 13.8 meV per Pd higher. The list leaves out the state without moments, which lies at +284.", "Parallel spins gain 16.8 meV per Pd on leaving the crystal's symmetry, under which the electrons share a degenerate level's orbitals equally. That comes from filling some of those orbitals rather than others, together with the distortion, and mostly from the filling if the atoms hardly move.", "A distortion to a lower symmetry strains the crystal by up to 1.4% and shifts atoms by up to 0.05 Å, which is averaged out in the structure that is given. Before that averaging, Pd has 6 F (2 at 1.97 and 4 at 2.09 Å).", "It is a half-metal, with its gap in the minority spin."]}}